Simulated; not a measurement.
{"step": "SiF2* → SiF* + F*", "face": "δ-Ni₂Si(100)", "about": "Part of a network of reactions for the thermal atomic layer deposition of Ni2Si on itself. The slab was cut from the crystal at rev-vdW-DF2's lattice (a = 5.016, b = 3.715, c = 7.040 Å), and is 6.9 Å thick, with its lowest 44% of atoms held and Ni outermost. In rev-vdW-DF2 it had the lowest surface energy, by only 1 to 3%, of 57 endings of 9 low-index faces that aren't polar, each in its smallest cell, at chemical potentials midway between those of the film's equilibria with its two neighbouring solids. In rev-vdW-DF2's tests of this slab with Cl, CO and an adatom, a finer k-mesh than the energies' moved an energy of adsorption by up to 0.007 eV (0.5%), a wider cell (where the site was the same) by 0.009 eV (0.7%), and more held layers by 0.07 eV (5.0%), where the percentages are of those energies' mean size. The film is taken to be this form of the crystal, though it may grow in another, or be amorphous.", "method": "Plane-wave PAW DFT in our DFT code. rev-vdW-DF2 made the structures and vibrations, from starts that learned potentials proposed, and r²SCAN+rVV10, optB88-vdW and RPBE are single points on those structures. optB88-vdW is close kin to rev-vdW-DF2, so their agreement shows little, and RPBE has no dispersion, so it binds large fragments too weakly. A star marks what is adsorbed. Each fragment is alone in its cell on a clean face, where a film that grows is crowded and rough. Energies are electronic, with no zero-point energy unless they say so. The slab is Ni48Si24, with its lowest 32 atoms held, in a cell of 1.05 nm² by 22.5 Å, with a dipole correction. Its k-mesh is 2×2 shifted for structures and 3×3 for energies, which are extrapolated from a Gaussian smearing of 0.2 eV. Each energy had a search for lower electronic states. rev-vdW-DF2's also tested for a magnet, and the other methods have spin only where it found one. Wavenumbers are with the slab held still, so by the reduced mass the stretch of a bond to one of its atoms is too low, by up to about half where that atom is much the lighter. Reactants and products are each at their lowest found, and apart, from runs that aren't among those timed here. Free molecules and solids were relaxed in rev-vdW-DF2 too, in cells and meshes of their own, and each method has one cutoff for them and the slab. Atoms count as bonded within 1.22 times the sum of their covalent radii plus 0.1 Å, and hollows of different stacking aren't told apart.", "search": "The learned potential PET-MAD began 18 scans and 40 guesses with the bonds half made, and refined the lowest, which it also tried at 24 other places. Another learned potential climbed from 32 copies of the lowest tops. DFT tried 3 of the lowest paths, and a lower one may exist. Moves between sites and conformers are taken to be faster than the step. One calculator jumped between all these structures, which is the likely cause of any warning on its trajectory's energy.", "known_errors": ["Against 15 barriers of small molecules on Ru, Rh, Ir and NiAl, derived from measurements (three are those of functionals that match molecular beams, one of them RPBE), the mean absolute error was 0.41 eV (46% of the mean size) in rev-vdW-DF2, 0.50 (55%) in r²SCAN+rVV10, 0.35 (39%) in optB88-vdW and 0.16 (18%) in RPBE. On average rev-vdW-DF2 put the 7 from the gas 0.56 eV (77%) too low, the 5 splittings on the surface 0.29 eV (31%) too low and the 3 recombinations 0.28 eV (22%) too high. In rev-vdW-DF2, 29 differences between them of over 0.2 eV (0.87 on average) were 58% off, and 86% had the right sign. So rev-vdW-DF2 missed our pass mark (0.2 eV and 25%, with differences under 50% off and 85% right in sign). RPBE met it. Trends between faces are barely tested. No measured case had a halogen, a precursor or a large ligand, or was on Mo or a silicide.", "A random 162 steps were searched again on PET-MAD alone, about three times as hard and from another seed. In rev-vdW-DF2 its top was over 0.1 eV lower (about 14% of a typical barrier) in 24, and that much higher in 11. Only 10 of the lower ones were converged saddles that lead to the products, and those were at most 0.5 eV lower.", "As a test of the program alone, VASP made r²SCAN+rVV10 single points on the same structures for 1099 steps of smaller fragments without spin. Its barriers differed from our DFT code's by a mean 0.004 eV (0.6% of their mean size), and by at most 0.03."], "outcome": "The top is a saddle that was converged on DFT's forces, with a negative curvature along its mode. DFT relaxations from its two sides gave the structures before and after it. Those could stop at 0.05 eV/Å, so either may be a shelf and no true minimum.", "top_above_the_reactants_eV": {"rev-vdW-DF2": 0.89, "r²SCAN+rVV10": 0.96, "optB88-vdW": 0.93, "RPBE": 1.0, "range": "0.11 eV, 12% of their mean size (0.07 eV without RPBE)"}, "top_above_the_free_molecule_eV": {"rev-vdW-DF2": -1.35, "r²SCAN+rVV10": -1.78, "optB88-vdW": -1.25, "RPBE": -0.76, "range": "1.02 eV, 79% of their mean size (0.53 eV without RPBE)", "signs": "agree"}, "reaction_energy_eV": {"rev-vdW-DF2": 0.54, "r²SCAN+rVV10": 0.72, "optB88-vdW": 0.54, "RPBE": 0.38, "range": "0.34 eV, 62% of their mean size (0.18 eV without RPBE)", "signs": "agree"}, "rates": {"about": "By transition-state theory, at kT/h over the highest in free energy of the top and the two sides, with no tunnelling, diffusion or count of equivalent paths. Where two fragments meet, a constant is per site, and is to be multiplied by both coverages. The adsorbate's atoms vibrate harmonically on a rigid slab, with imaginary modes and those under 50 cm⁻¹ raised to that, which understates the entropy of what is loosely bound.", "°C": [200, 300, 400], "forward": {"rev-vdW-DF2_zero_point_change_to_the_top_eV": -0.03, "rev-vdW-DF2_prefactor_over_the_top_at_300_°C_per_s": "2.2e+12", "log10_rate_constant_per_s": {"rev-vdW-DF2": [3.1, 4.8, 5.9], "r²SCAN+rVV10": [2.4, 4.2, 5.4], "optB88-vdW": [2.7, 4.4, 5.6], "RPBE": [2.0, 3.8, 5.1], "range": [1.1, 1.0, 0.8], "range_without_RPBE": [0.7, 0.6, 0.5]}}, "backward": {"rev-vdW-DF2_zero_point_change_to_the_top_eV": -0.01, "rev-vdW-DF2_prefactor_over_the_top_at_300_°C_per_s": "1.9e+12", "log10_rate_constant_per_s": {"rev-vdW-DF2": [8.6, 9.3, 9.7], "r²SCAN+rVV10": [9.8, 10.3, 10.6], "optB88-vdW": [8.2, 8.9, 9.4], "RPBE": [5.8, 6.9, 7.7], "range": [4.0, 3.4, 2.9], "range_without_RPBE": [1.6, 1.4, 1.2]}}, "from_the_gas": {"about": "Of an ideal gas that is trapped at every collision, and then either leaves or takes this step, on 15 sites a nm².", "collisions_per_site_and_s_at_10_Pa": [9900.0, 9000.0, 8300.0], "log10_chance_per_collision": {"rev-vdW-DF2": [0.0, 0.0, 0.0], "r²SCAN+rVV10": [0.0, 0.0, 0.0], "optB88-vdW": [0.0, 0.0, 0.0], "RPBE": [0.0, 0.0, 0.0], "range": [0.0, 0.0, 0.0], "range_without_RPBE": [0.0, 0.0, 0.0]}}}, "in_rev-vdW-DF2": {"apart": {"SiF2*": "Si to 2 Ni and 1 Si", "F*": "F to 1 Si", "SiF*": "Si to 4 Ni and 1 Si"}, "along_the_path": {"before": {"eV_against_the_top_on_the_structures_mesh": -0.89, "parting_F1–Si2_Å": 1.62, "bonded": "Si to 2 Ni and 1 Si"}, "top": {"eV_against_the_top_on_the_structures_mesh": 0.0, "parting_F1–Si2_Å": 2.15, "bonded": "F to 1 Si; Si to 3 Ni and 1 Si"}, "after": {"eV_against_the_top_on_the_structures_mesh": -0.3, "parting_F1–Si2_Å": 3.22, "bonded": "F to 1 Si; Si to 3 Ni and 1 Si"}}, "at_the_top": {"bonds_to_the_slab_Å": {"F1–Si(s)": [1.79], "Si2–Ni(s)": [2.2, 2.23, 2.66], "Si2–Si(s)": [2.72]}, "own_bonds_Å": {"F1–Si2": 2.15, "Si2–F3": 1.6}, "bader_charge_e": -0.25, "bader_charges_e": {"F1": -0.87, "Si2": 1.46, "F3": -0.84}, "work_function_eV": {"clean": 4.95, "with_it": 5.38}, "d_band_centre_of_the_bonded_atoms_when_clean_eV": -1.52, "largest_move_of_a_slab_atom_Å": 0.2, "wavenumbers_cm-1": "179i 77 117 159 173 230 283 422 847", "structure_Å": "F1 0.00 0.00 1.18; Si2 0.58 2.07 1.22; F3 0.49 2.03 2.82; Si(s) 0.57 -0.34 -0.49; Ni(s) 0.22 1.80 -1.40; Si(s) 1.79 3.49 -0.76; Ni(s) -0.47 3.65 0.04; Ni(s) 2.22 1.34 -0.06"}}, "notes": ["No barrier was sought between the gas and its adsorbed state."], "run_times": ["a search for a fragment's poses with the learned potential PET-MAD (75 atoms): 340 s on 16 vCPUs (AMD EPYC).", "a search for a step's saddles with the learned potential PET-MAD (75 atoms): 1,234 s on 16 vCPUs (AMD EPYC).", "rev-vdW-DF2 search for a saddle and its ends in our DFT code, with the learned potential PET-MAD choosing the steps (75 atoms): 929 s on 16 vCPUs (AMD EPYC).", "rev-vdW-DF2 relaxation of a slab in our DFT code (72 atoms): 23 s on 16 vCPUs (AMD EPYC).", "rev-vdW-DF2 single point on a slab in our DFT code, with a search for lower electronic states, 3 runs (72 to 75 atoms): 21 to 306 s each on 16 vCPUs (AMD EPYC).", "r²SCAN+rVV10 single point on a slab in our DFT code, with a search for lower electronic states, 2 runs (72 to 75 atoms): 89 to 144 s each on 16 vCPUs (AMD EPYC).", "optB88-vdW single point on a slab in our DFT code, with a search for lower electronic states, 2 runs (72 to 75 atoms): 32 to 59 s each on 16 vCPUs (AMD EPYC).", "RPBE single point on a slab in our DFT code, with a search for lower electronic states, 2 runs (72 to 75 atoms): 26 to 31 s each on 16 vCPUs (AMD EPYC).", "searches for saddles and their ends with a learned potential, and not DFT (75 atoms): 6 s on one shared H100.", "rev-vdW-DF2 force constants of an adsorbate by finite differences in our DFT code (75 atoms): 277 s on 16 vCPUs (AMD EPYC)."]}